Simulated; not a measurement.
{"material": "amorphous ZrO₂ on Si₃Ge", "family": "amorphous insulators on silicon, germanium and other cubic channels", "design": {"channel": "Si3Ge", "host": "Zr", "guest": null, "share": 0.2, "nitrogen": 0}, "what": "one periodic stack of amorphous ZrO₂ and Si₃Ge(001), with two interfaces", "formula": "Zr38Ge24O92Si64", "method": "A stack is periodic, with two abrupt interfaces on Si₃Ge(001), and has no native oxide, interlayer, hydrogen or fixed charge. The insulator has just enough extra anions to take the electrons of the faces' cut bonds. The channel is an unstrained, ordered cell of eight atoms, and not a random alloy. The insulator was melted and quenched between the faces by the learned potential PET-MAD, with every mass set to 25 u, under restraints that keep the channel whole, its back bonds free of anions, the anions apart and the film unpolarised. Then r²SCAN relaxed it for up to about eight steps at one k-point, with the channel's inner planes held, and lined up the two sides by the potentials at their atoms. The insulator's edges are medians over 6 cells of the glass alone, which PET-MAD quenched and r²SCAN relaxed. They are from PBE0 with 1/ε∞ of exact exchange, in one snapshot of PET-MAD's zero-point and 300 K vibrations. The channel's edges are HSE06's at r²SCAN's lattice, with the valence edge raised as spin–orbit coupling raises r²SCAN's. The code is our DFT code, but for the channel's lattice and spin–orbit shift and the glass's ε∞, which are VASP's.", "check_against_measurements": {"summary": "This method failed its check, against internal photoemission from one group on 12 channels and photoemission from seven groups on silicon. Between channels, a change in the insulator's conduction edge over the channel's valence edge was 0.68 eV off (root mean square), where 0.5 was allowed and predicting no change gives 0.70. A change of insulator was 0.69 eV off for electrons, against 0.64, and 0.87 for holes, against 0.92. Without silica, both were about twice as far off as predicting no change. Against internal photoemission, the conduction edges of insulators other than silica lay 0.5 eV too low on silicon, on average, and 0.5 eV too high on germanium. Barriers for holes were 0.7 eV too high on average, and Al₂O₃'s and HfO₂'s on silicon 0.9 to 2.3 eV too high. Nine of the alloy channels weren't compared, SiGe among them. The channel's gap, which the barrier for electrons subtracts, is unchecked, as are the density, the permittivity and the bonds.", "properties": {}}, "caveats": ["The potential feels no long-range field, and it sets where the ions near the interface end up, and so the interface's dipole. Melting eight pairs again in r²SCAN moved their mean barriers by up to 0.7 eV, and the standard errors leave that out.", "A stack has a gap if r²SCAN gives it over 0.3 eV at its one k-point. The others are averaged in, and the mean is unsound if they are the majority.", "By our own rule, a cell is partly crystallised if its cations' strongest Bragg peak is over half a perfect crystal's. Glassy ones have 0.15 to 0.4 of it, and some lie between.", "The hybrid's gaps of these glasses can miss those of real films by about 2 eV either way. Silica's is 9.9 eV against a measured 8.9 (Afanas'ev and Stesmans, 2000)."], "against_photoemission": "This very pair wasn't compared. In the check's ZrO₂ on Si, the insulator's conduction edge over the channel's valence edge is 0.57 eV below the median of 3 series of measurements (whose values span 1.0 eV), and the barrier for holes is 0.30 eV above the median of 3 series of measurements (whose values span 0.6 eV). This design may miss by another amount.", "this_stack": {"electron_barrier_ev": null, "hole_barrier_ev": null, "r2scan_gap_at_one_k_point_ev": 0.992}, "mean_of_all_stacks": {"electron_barrier_ev": null, "hole_barrier_ev": null, "percent_with_a_gap": 100.0}, "partly_crystallised": false, "strongest_bragg_peak_of_the_cations": 0.278, "mean_atom_of_the_channel_faces": {"bonds_to_insulator_anions": 2.0, "bonds_to_insulator_cations": 0.0, "bonds_along_the_face": 0.0, "share_with_under_four_bonds": 0.0}, "largest_force_left_ev_angstrom": 0.144, "quench_ps": 13.8, "structure_from_learned_potential": {"lattice_angstrom": [[10.99, 0.0, 0.0], [0.0, 10.99, 0.0], [0.0, 0.0, 30.966]], "sites_fractional": [["Si", 0.9754, 0.9784, 0.445], ["Si", 0.2806, 0.2782, 0.4405], ["Si", 0.0306, 0.5436, 0.452], ["Si", 0.2432, 0.7471, 0.4548], ["Si", 0.5389, 0.0381, 0.4413], ["Si", 0.7449, 0.2378, 0.4459], ["Si", 0.4728, 0.4904, 0.4501], ["Si", 0.7738, 0.773, 0.4425], ["Ge", 0.1253, 0.3881, 0.404], ["Si", 0.3918, 0.14, 0.398], ["Ge", 0.1306, 0.8763, 0.4044], ["Si", 0.3748, 0.6353, 0.4046], ["Ge", 0.6257, 0.3827, 0.4054], ["Si", 0.8809, 0.1296, 0.4005], ["Ge", 0.6295, 0.8798, 0.3993], ["Si", 0.8888, 0.6343, 0.4016], ["Si", 0.0043, 0.2558, 0.3571], ["Ge", 0.2562, 0.0059, 0.3575], ["Si", 0.0079, 0.7548, 0.3555], ["Ge", 0.2538, 0.5084, 0.3564], ["Si", 0.5103, 0.261, 0.354], ["Ge", 0.7563, 0.0054, 0.3541], ["Si", 0.5001, 0.7519, 0.3569], ["Ge", 0.7556, 0.5054, 0.3581], ["Si", 0.1236, 0.1264, 0.3105], ["Si", 0.3764, 0.3736, 0.3105], ["Si", 0.1236, 0.6264, 0.3105], ["Si", 0.3764, 0.8736, 0.3105], ["Si", 0.6236, 0.1264, 0.3105], ["Si", 0.8764, 0.3736, 0.3105], ["Si", 0.6236, 0.6264, 0.3105], ["Si", 0.8764, 0.8736, 0.3105], ["Si", 0.9986, 0.0014, 0.2672], ["Si", 0.2514, 0.2486, 0.2672], ["Si", 0.9986, 0.5014, 0.2672], ["Si", 0.2514, 0.7486, 0.2672], ["Si", 0.4986, 0.0014, 0.2672], ["Si", 0.7514, 0.2486, 0.2672], ["Si", 0.4986, 0.5014, 0.2672], ["Si", 0.7514, 0.7486, 0.2672], ["Ge", 0.1236, 0.3736, 0.2228], ["Si", 0.3764, 0.1264, 0.2228], ["Ge", 0.1236, 0.8736, 0.2228], ["Si", 0.3764, 0.6264, 0.2228], ["Ge", 0.6236, 0.3736, 0.2228], ["Si", 0.8764, 0.1264, 0.2228], ["Ge", 0.6236, 0.8736, 0.2228], ["Si", 0.8764, 0.6264, 0.2228], ["Si", 0.9986, 0.2486, 0.1774], ["Ge", 0.2514, 0.0014, 0.1774], ["Si", 0.9986, 0.7486, 0.1774], ["Ge", 0.2514, 0.5014, 0.1774], ["Si", 0.4986, 0.2486, 0.1774], ["Ge", 0.7514, 0.0014, 0.1774], ["Si", 0.4986, 0.7486, 0.1774], ["Ge", 0.7514, 0.5014, 0.1774], ["Si", 0.1236, 0.1264, 0.1331], ["Si", 0.3764, 0.3736, 0.1331], ["Si", 0.1236, 0.6264, 0.1331], ["Si", 0.3764, 0.8736, 0.1331], ["Si", 0.6236, 0.1264, 0.1331], ["Si", 0.8764, 0.3736, 0.1331], ["Si", 0.6236, 0.6264, 0.1331], ["Si", 0.8764, 0.8736, 0.1331], ["Si", 0.9962, 0.0056, 0.0898], ["Si", 0.2445, 0.2532, 0.0886], ["Si", 0.9965, 0.5055, 0.0869], ["Si", 0.2451, 0.7514, 0.0909], ["Si", 0.4964, 0.0051, 0.0891], ["Si", 0.7553, 0.2423, 0.0907], ["Si", 0.5032, 0.4987, 0.0914], ["Si", 0.7506, 0.7469, 0.0883], ["Ge", 0.1166, 0.3749, 0.0412], ["Si", 0.3691, 0.1304, 0.0452], ["Ge", 0.1105, 0.8716, 0.0468], ["Si", 0.3767, 0.6268, 0.0515], ["Ge", 0.6235, 0.3612, 0.0497], ["Si", 0.8789, 0.1295, 0.0426], ["Ge", 0.6187, 0.8719, 0.046], ["Si", 0.8678, 0.6238, 0.0401], ["Si", 0.9741, 0.2725, 0.9952], ["Ge", 0.2569, 0.9826, 0.0027], ["Si", 0.9716, 0.7719, 0.9985], ["Ge", 0.2792, 0.4894, 0.0026], ["Si", 0.4853, 0.2624, 0.0031], ["Ge", 0.76, 0.9834, 0.9998], ["Si", 0.47, 0.7658, 0.0056], ["Ge", 0.7469, 0.4692, 0.9983], ["Zr", 0.7941, 0.0218, 0.8035], ["O", 0.9423, 0.2214, 0.7326], ["Zr", 0.1049, 0.1158, 0.9034], ["O", 0.5163, 0.7106, 0.9602], ["Zr", 0.0526, 0.6107, 0.5553], ["O", 0.3018, 0.5569, 0.952], ["O", 0.5543, 0.2579, 0.6186], ["O", 0.7221, 0.7058, 0.485], ["O", 0.4981, 0.1636, 0.8433], ["O", 0.7706, 0.268, 0.5849], ["O", 0.3966, 0.5986, 0.7588], ["Zr", 0.3594, 0.0254, 0.8452], ["O", 0.4876, 0.4848, 0.5896], ["Zr", 0.3666, 0.5478, 0.6968], ["O", 0.0729, 0.0131, 0.582], ["O", 0.1345, 0.6462, 0.4706], ["O", 0.2321, 0.5721, 0.5606], ["O", 0.9985, 0.0337, 0.7909], ["Zr", 0.1369, 0.0831, 0.6403], ["O", 0.4635, 0.8622, 0.8358], ["O", 0.2068, 0.9953, 0.9483], ["Zr", 0.733, 0.6123, 0.6857], ["O", 0.0736, 0.2422, 0.6518], ["O", 0.0341, 0.2515, 0.5462], ["Zr", 0.1521, 0.8285, 0.9123], ["O", 0.6436, 0.306, 0.7482], ["Zr", 0.5499, 0.786, 0.6271], ["O", 0.6931, 0.7807, 0.8936], ["O", 0.9889, 0.9648, 0.658], ["O", 0.719, 0.2761, 0.8961], ["O", 0.0733, 0.7323, 0.8635], ["O", 0.6557, 0.4581, 0.8278], ["O", 0.8996, 0.6822, 0.6826], ["O", 0.2876, 0.389, 0.6938], ["O", 0.5411, 0.1979, 0.9615], ["O", 0.7975, 0.9762, 0.5924], ["O", 0.736, 0.4894, 0.5518], ["O", 0.2225, 0.1971, 0.4779], ["O", 0.6425, 0.1344, 0.4588], ["Zr", 0.2501, 0.767, 0.6356], ["O", 0.0934, 0.7514, 0.6019], ["O", 0.3259, 0.2998, 0.559], ["O", 0.5476, 0.5172, 0.6999], ["O", 0.976, 0.4837, 0.5842], ["Zr", 0.4916, 0.8139, 0.9021], ["O", 0.995, 0.9624, 0.9098], ["O", 0.8516, 0.551, 0.8654], ["O", 0.4244, 0.3881, 0.8888], ["O", 0.0493, 0.2083, 0.9571], ["Zr", 0.7953, 0.3602, 0.8482], ["O", 0.3535, 0.0788, 0.7804], ["O", 0.3807, 0.8464, 0.5993], ["Zr", 0.3346, 0.0286, 0.7127], ["O", 0.0347, 0.656, 0.7865], ["O", 0.6442, 0.4911, 0.9553], ["O", 0.1868, 0.4671, 0.8499], ["O", 0.87, 0.8791, 0.4581], ["Zr", 0.1292, 0.3141, 0.7097], ["O", 0.6726, 0.6353, 0.619], ["O", 0.8117, 0.2925, 0.4877], ["O", 0.18, 0.9605, 0.8589], ["O", 0.4652, 0.9977, 0.903], ["Zr", 0.515, 0.1873, 0.7754], ["Zr", 0.0385, 0.6454, 0.7193], ["Zr", 0.7192, 0.6724, 0.5475], ["Zr", 0.8217, 0.9127, 0.8988], ["O", 0.8625, 0.8615, 0.979], ["O", 0.5834, 0.9667, 0.6456], ["O", 0.3, 0.0479, 0.5538], ["Zr", 0.4732, 0.5149, 0.9303], ["O", 0.7191, 0.0207, 0.9454], ["O", 0.1693, 0.2869, 0.7767], ["Zr", 0.4057, 0.1713, 0.5928], ["O", 0.0307, 0.0184, 0.4911], ["O", 0.5377, 0.0605, 0.5691], ["O", 0.7323, 0.1429, 0.6769], ["O", 0.8699, 0.369, 0.9802], ["O", 0.4835, 0.9766, 0.4835], ["O", 0.4064, 0.3828, 0.9883], ["O", 0.2018, 0.6545, 0.6887], ["O", 0.2362, 0.9134, 0.6704], ["Zr", 0.0761, 0.8479, 0.8084], ["Zr", 0.0321, 0.5551, 0.8391], ["O", 0.0447, 0.8438, 0.7412], ["O", 0.8891, 0.7364, 0.5602], ["Zr", 0.6333, 0.9696, 0.7093], ["Zr", 0.0129, 0.2284, 0.7996], ["Zr", 0.8902, 0.3579, 0.5424], ["O", 0.4129, 0.6779, 0.652], ["O", 0.3034, 0.8033, 0.4987], ["Zr", 0.3712, 0.4699, 0.5435], ["O", 0.3183, 0.1241, 0.6481], ["O", 0.5229, 0.6257, 0.8796], ["Zr", 0.3174, 0.3446, 0.8409], ["O", 0.8112, 0.2058, 0.8089], ["O", 0.3187, 0.776, 0.905], ["O", 0.9776, 0.5064, 0.5001], ["O", 0.495, 0.5418, 0.4987], ["O", 0.494, 0.1154, 0.713], ["O", 0.0599, 0.7349, 0.9592], ["O", 0.2526, 0.8224, 0.7904], ["Zr", 0.9505, 0.8888, 0.5977], ["O", 0.4394, 0.3595, 0.7896], ["O", 0.601, 0.6764, 0.7937], ["O", 0.0331, 0.4651, 0.7169], ["Zr", 0.5775, 0.4934, 0.7656], ["Zr", 0.1387, 0.1207, 0.5265], ["Zr", 0.6825, 0.1095, 0.6091], ["Zr", 0.6526, 0.4177, 0.6052], ["Zr", 0.6021, 0.1403, 0.9032], ["O", 0.7207, 0.031, 0.8651], ["Zr", 0.4241, 0.7741, 0.7799], ["O", 0.1545, 0.099, 0.7134], ["O", 0.6484, 0.7813, 0.6896], ["O", 0.8084, 0.9653, 0.7367], ["Zr", 0.4218, 0.9095, 0.5374], ["O", 1.0, 0.2075, 0.8646], ["O", 0.3743, 0.8723, 0.9936], ["Zr", 0.7825, 0.2962, 0.7074], ["O", 0.9545, 0.4016, 0.813], ["O", 0.2586, 0.1835, 0.8689], ["O", 0.4534, 0.8844, 0.7291], ["O", 0.3653, 0.3859, 0.4651], ["Zr", 0.6856, 0.6385, 0.8497], ["O", 0.7566, 0.4241, 0.661], ["O", 0.5799, 0.7933, 0.5606], ["O", 0.625, 0.0336, 0.7769], ["Zr", 0.9843, 0.0036, 0.7222], ["O", 0.8735, 0.872, 0.8343], ["O", 0.7516, 0.5238, 0.7424]]}, "structure_after_r2scan": {"lattice_angstrom": [[10.99, 0.0, 0.0], [0.0, 10.99, 0.0], [0.0, 0.0, 30.966]], "sites_fractional": [["Si", 0.9737, 0.9737, 0.4428], ["Si", 0.2774, 0.2715, 0.4383], ["Si", 0.0274, 0.5374, 0.4492], ["Si", 0.2415, 0.7397, 0.4523], ["Si", 0.5347, 0.0325, 0.4401], ["Si", 0.7414, 0.2313, 0.4431], ["Si", 0.4708, 0.4839, 0.4476], ["Si", 0.7724, 0.7686, 0.4402], ["Ge", 0.1224, 0.3824, 0.403], ["Si", 0.3898, 0.1353, 0.3969], ["Ge", 0.1299, 0.8731, 0.4035], ["Si", 0.3744, 0.6308, 0.4038], ["Ge", 0.6244, 0.3789, 0.4045], ["Si", 0.8798, 0.1257, 0.3995], ["Ge", 0.6256, 0.8754, 0.3988], ["Si", 0.8871, 0.6306, 0.4002], ["Si", 0.0016, 0.2527, 0.356], ["Ge", 0.2544, 0.0035, 0.3564], ["Si", 0.0066, 0.7528, 0.3547], ["Ge", 0.2519, 0.5057, 0.3558], ["Si", 0.5082, 0.2582, 0.3534], ["Ge", 0.7538, 0.0024, 0.3536], ["Si", 0.4978, 0.7491, 0.3559], ["Ge", 0.7537, 0.5032, 0.357], ["Si", 0.1236, 0.1264, 0.3105], ["Si", 0.3764, 0.3736, 0.3105], ["Si", 0.1236, 0.6264, 0.3105], ["Si", 0.3764, 0.8736, 0.3105], ["Si", 0.6236, 0.1264, 0.3105], ["Si", 0.8764, 0.3736, 0.3105], ["Si", 0.6236, 0.6264, 0.3105], ["Si", 0.8764, 0.8736, 0.3105], ["Si", 0.9986, 0.0014, 0.2672], ["Si", 0.2514, 0.2486, 0.2672], ["Si", 0.9986, 0.5014, 0.2672], ["Si", 0.2514, 0.7486, 0.2672], ["Si", 0.4986, 0.0014, 0.2672], ["Si", 0.7514, 0.2486, 0.2672], ["Si", 0.4986, 0.5014, 0.2672], ["Si", 0.7514, 0.7486, 0.2672], ["Ge", 0.1236, 0.3736, 0.2228], ["Si", 0.3764, 0.1264, 0.2228], ["Ge", 0.1236, 0.8736, 0.2228], ["Si", 0.3764, 0.6264, 0.2228], ["Ge", 0.6236, 0.3736, 0.2228], ["Si", 0.8764, 0.1264, 0.2228], ["Ge", 0.6236, 0.8736, 0.2228], ["Si", 0.8764, 0.6264, 0.2228], ["Si", 0.9986, 0.2486, 0.1774], ["Ge", 0.2514, 0.0014, 0.1774], ["Si", 0.9986, 0.7486, 0.1774], ["Ge", 0.2514, 0.5014, 0.1774], ["Si", 0.4986, 0.2486, 0.1774], ["Ge", 0.7514, 0.0014, 0.1774], ["Si", 0.4986, 0.7486, 0.1774], ["Ge", 0.7514, 0.5014, 0.1774], ["Si", 0.1236, 0.1264, 0.1331], ["Si", 0.3764, 0.3736, 0.1331], ["Si", 0.1236, 0.6264, 0.1331], ["Si", 0.3764, 0.8736, 0.1331], ["Si", 0.6236, 0.1264, 0.1331], ["Si", 0.8764, 0.3736, 0.1331], ["Si", 0.6236, 0.6264, 0.1331], ["Si", 0.8764, 0.8736, 0.1331], ["Si", 0.9979, 0.0033, 0.089], ["Si", 0.2452, 0.2502, 0.0883], ["Si", 0.9971, 0.5027, 0.0867], ["Si", 0.2453, 0.7501, 0.0905], ["Si", 0.497, 0.0018, 0.0888], ["Si", 0.755, 0.2417, 0.0902], ["Si", 0.5043, 0.4967, 0.091], ["Si", 0.7505, 0.7453, 0.0882], ["Ge", 0.1149, 0.3694, 0.0405], ["Si", 0.3666, 0.1231, 0.0444], ["Ge", 0.1104, 0.8674, 0.0449], ["Si", 0.3747, 0.6221, 0.0509], ["Ge", 0.6217, 0.3575, 0.0482], ["Si", 0.8764, 0.1248, 0.0417], ["Ge", 0.6159, 0.8664, 0.0449], ["Si", 0.8651, 0.6182, 0.0399], ["Si", 0.9709, 0.2674, 0.9944], ["Ge", 0.2575, 0.9747, 0.0001], ["Si", 0.968, 0.7647, 0.9984], ["Ge", 0.2768, 0.4838, 0.0028], ["Si", 0.4822, 0.2546, 0.0027], ["Ge", 0.7578, 0.9762, 0.9995], ["Si", 0.4672, 0.7587, 0.0045], ["Ge", 0.7459, 0.4637, 0.9966], ["Zr", 0.788, 0.0059, 0.8028], ["O", 0.9393, 0.2084, 0.7305], ["Zr", 0.0926, 0.1052, 0.9028], ["O", 0.5128, 0.6968, 0.9595], ["Zr", 0.0483, 0.5992, 0.5527], ["O", 0.2956, 0.545, 0.9507], ["O", 0.5507, 0.2462, 0.6165], ["O", 0.7192, 0.6999, 0.4825], ["O", 0.4875, 0.1465, 0.8433], ["O", 0.7657, 0.2562, 0.5819], ["O", 0.3879, 0.5758, 0.759], ["Zr", 0.3505, 0.0076, 0.846], ["O", 0.4845, 0.4717, 0.5856], ["Zr", 0.3586, 0.5321, 0.6962], ["O", 0.07, 0.0036, 0.5801], ["O", 0.1318, 0.639, 0.467], ["O", 0.227, 0.5575, 0.5572], ["O", 0.9899, 0.0194, 0.7887], ["Zr", 0.1351, 0.0652, 0.6391], ["O", 0.4536, 0.8441, 0.8348], ["O", 0.202, 0.9857, 0.9455], ["Zr", 0.723, 0.5898, 0.6853], ["O", 0.0744, 0.2257, 0.6489], ["O", 0.0309, 0.2425, 0.5428], ["Zr", 0.1444, 0.8158, 0.9116], ["O", 0.6266, 0.2833, 0.7465], ["Zr", 0.5446, 0.7677, 0.6261], ["O", 0.6858, 0.7655, 0.8905], ["O", 0.9831, 0.9485, 0.6558], ["O", 0.7136, 0.2555, 0.8947], ["O", 0.0665, 0.7173, 0.8628], ["O", 0.6531, 0.4351, 0.8266], ["O", 0.889, 0.6618, 0.6845], ["O", 0.2824, 0.3731, 0.6908], ["O", 0.5339, 0.1899, 0.9601], ["O", 0.7967, 0.9708, 0.5892], ["O", 0.7312, 0.4781, 0.5491], ["O", 0.2197, 0.1884, 0.4754], ["O", 0.6386, 0.1292, 0.4565], ["Zr", 0.245, 0.7492, 0.6334], ["O", 0.0898, 0.7403, 0.5987], ["O", 0.3243, 0.2851, 0.556], ["O", 0.5403, 0.5021, 0.7003], ["O", 0.9703, 0.4734, 0.5815], ["Zr", 0.4849, 0.7969, 0.9018], ["O", 0.9874, 0.9501, 0.9081], ["O", 0.8456, 0.5304, 0.865], ["O", 0.4198, 0.3746, 0.8883], ["O", 0.0431, 0.2037, 0.9549], ["Zr", 0.7953, 0.3401, 0.8483], ["O", 0.3448, 0.0571, 0.7803], ["O", 0.3777, 0.8296, 0.5981], ["Zr", 0.3263, 0.0074, 0.7127], ["O", 0.0231, 0.6402, 0.786], ["O", 0.6437, 0.4799, 0.9523], ["O", 0.1803, 0.4498, 0.848], ["O", 0.8669, 0.8757, 0.4556], ["Zr", 0.1237, 0.2983, 0.7074], ["O", 0.6677, 0.6189, 0.6185], ["O", 0.8091, 0.2861, 0.4847], ["O", 0.1705, 0.9442, 0.8561], ["O", 0.4596, 0.9804, 0.9019], ["Zr", 0.5069, 0.1642, 0.7755], ["Zr", 0.0327, 0.6304, 0.7192], ["Zr", 0.7143, 0.6606, 0.5444], ["Zr", 0.8135, 0.8976, 0.8988], ["O", 0.8591, 0.8539, 0.9777], ["O", 0.5885, 0.9466, 0.6455], ["O", 0.2979, 0.0355, 0.5525], ["Zr", 0.4678, 0.5005, 0.9312], ["O", 0.7106, 0.006, 0.9445], ["O", 0.1634, 0.2682, 0.7736], ["Zr", 0.4025, 0.1588, 0.5919], ["O", 0.0303, 0.0108, 0.4892], ["O", 0.5333, 0.0448, 0.5702], ["O", 0.7302, 0.139, 0.675], ["O", 0.8691, 0.3649, 0.9777], ["O", 0.4812, 0.97, 0.4827], ["O", 0.4031, 0.3752, 0.9872], ["O", 0.1954, 0.6394, 0.687], ["O", 0.2328, 0.8951, 0.6688], ["Zr", 0.0663, 0.8327, 0.8075], ["Zr", 0.0254, 0.5399, 0.8391], ["O", 0.0359, 0.8296, 0.7397], ["O", 0.883, 0.7253, 0.5576], ["Zr", 0.6232, 0.9444, 0.7099], ["Zr", 0.0073, 0.214, 0.7973], ["Zr", 0.8854, 0.3457, 0.5401], ["O", 0.4063, 0.6574, 0.6498], ["O", 0.3018, 0.795, 0.4963], ["Zr", 0.3672, 0.4559, 0.54], ["O", 0.3155, 0.1055, 0.6468], ["O", 0.5134, 0.6095, 0.8788], ["Zr", 0.3123, 0.3277, 0.8416], ["O", 0.8029, 0.1918, 0.8051], ["O", 0.3108, 0.7635, 0.9028], ["O", 0.9747, 0.4982, 0.4971], ["O", 0.4942, 0.5324, 0.4965], ["O", 0.487, 0.0914, 0.7125], ["O", 0.0518, 0.724, 0.958], ["O", 0.2419, 0.7976, 0.7883], ["Zr", 0.9459, 0.8791, 0.5945], ["O", 0.4313, 0.3391, 0.7894], ["O", 0.597, 0.6508, 0.7927], ["O", 0.0299, 0.4502, 0.7148], ["Zr", 0.5673, 0.4668, 0.7659], ["Zr", 0.1384, 0.1122, 0.5247], ["Zr", 0.6812, 0.0988, 0.6105], ["Zr", 0.6488, 0.4046, 0.6026], ["Zr", 0.5944, 0.1243, 0.9033], ["O", 0.7163, 0.0168, 0.8642], ["Zr", 0.4136, 0.7516, 0.7804], ["O", 0.1473, 0.0801, 0.711], ["O", 0.6378, 0.7586, 0.6902], ["O", 0.7995, 0.9497, 0.7349], ["Zr", 0.4208, 0.8992, 0.5365], ["O", 0.986, 0.1939, 0.8627], ["O", 0.3749, 0.865, 0.9883], ["Zr", 0.7759, 0.2912, 0.7094], ["O", 0.9505, 0.387, 0.8108], ["O", 0.2473, 0.1673, 0.8677], ["O", 0.4441, 0.8612, 0.7291], ["O", 0.3627, 0.3797, 0.4623], ["Zr", 0.6769, 0.6158, 0.8498], ["O", 0.7497, 0.4084, 0.6586], ["O", 0.5773, 0.7798, 0.5599], ["O", 0.617, 0.012, 0.7773], ["Zr", 0.9747, 0.9888, 0.7201], ["O", 0.8687, 0.8576, 0.8332], ["O", 0.7471, 0.4823, 0.7391]]}, "definitions": "The barrier for holes is the channel's valence edge less the insulator's, and that for electrons is the insulator's conduction edge less the channel's. By our own rule, the glass's valence edge passes over one filled level for every 20 anions, which in oxides usually puts it 0.2 to 0.7 eV under the highest, and with nitrogen can put it further. Its conduction edge passes over up to as many empty levels that are spread over fewer than ten atoms.", "notes_on_the_results": {"why_null": "On silicon, melts by this potential put the conduction edges of Al₂O₃, AlN and ZrO₂ 0.9 to 1.7 eV below those from internal photoemission. Si₃Ge wasn't compared, but its faces are mostly silicon, so its barriers are left null too where the cations are mostly Al or mostly Zr."}, "run_times": ["r²SCAN and HSE06 on the channel's crystal in our DFT code (8 atoms): 120 s on 16 vCPUs (Intel Xeon).", "melt, quench and vibrations of the glass with PET-MAD, 6 runs (99 atoms): 888 to 1,535 s each on 4 vCPUs (AMD EPYC, Intel Xeon).", "r²SCAN relaxation of the glass in our DFT code, 6 runs (99 atoms): 70 to 394 s each on 16 vCPUs (AMD EPYC, Intel Xeon).", "levels of the glass in our DFT code, once with HSE06 and twice with dielectric-dependent PBE0, 6 runs (99 atoms): 195 to 486 s each on 16 vCPUs (AMD EPYC, Intel Xeon).", "melt and quench of the insulator on the channel with PET-MAD, 10 runs (218 atoms): 544 to 1,538 s each on 16 vCPUs (AMD EPYC, Intel Xeon).", "r²SCAN relaxation of the stack in our DFT code, 10 runs (218 atoms): 156 to 1,355 s each on 16 vCPUs (AMD EPYC, Intel Xeon)."]}